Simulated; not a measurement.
{"formula": "Sr2Ca2Au3", "space_group": "R-3m", "property": "orbital make-up of the electronic states", "method": {"name": "r²SCAN, with Löwdin's projections of the states", "program": "our DFT code", "known_error": "In our tests on 61 crystals, our DFT code and VASP agreed within 0.05 eV on a centre and 1 point on a share nine times in ten, but another choice of orbitals often changes a share by 10 to 60% of itself, and typically moves a centre by 0.1 eV, or by 0.3 for an early metal's d and 0.7 for a metal's p."}, "notes": ["Our DFT code projects the states on free atoms' orbitals, made orthogonal by Löwdin's method, and our own script averages over energy, so counts and shares are approximate.", "A shell's centre is the mean energy of the middle 80% of its filled states, over all its element's atoms, and its marks are the means around their 10% and 90% points. Its count includes its share of the bonds, so a formally empty shell has one too.", "Energies are from the Fermi level, and states are counted down to −12 eV. A shell may have gaps between its marks, so its centre is a mean and needn't be a level. Weight in a distant band can pull a mark far out, and the centre too.", "Densities of states are of both spins, and are converged to about 5%, except beside narrow peaks and in dips. Those at the Fermi level are averaged over about 0.1 eV, so beside a steep edge they take in its tail.", "The rest of the states lies in shells that aren't named, such as most elements' outer s, or in no orbital, as between the atoms. Most metals' empty p shells aren't projected on, so their neighbours' counts and shares take in part of that weight.", "The empty d shells of Sr and Ca are projected on for the shares, and not for the counts.", "The d shells of Sr and Ca are wide enough to take in part of the neighbours' states, so their weight at the Fermi level can be too high.", "These states are calculated without spin–orbit coupling, which would split Au 5d."], "structure": {"cell": {"a": 5.167, "c": 26.395}, "sites": [["Sr", "6c", 0, 0, 0.1225], ["Ca", "6c", 0, 0, 0.3704], ["Au", "3a", 0, 0, 0], ["Au", "6c", 0, 0, 0.2527]], "relaxed_in": "r²SCAN", "starting_structure": "a calculated one from the Alexandria database"}, "values": {"filled_shells": {"Au 5d": {"electrons_per_atom": 9.9, "centre_eV": -4.77, "lower_mark_eV": -5.2, "upper_mark_eV": -4.2}}, "states_at_the_fermi_level_per_eV_per_atom": 0.79, "mean_states_per_eV_per_atom_in_ranges_from_the_fermi_level": {"−1.5 to 0 eV": 0.43, "−0.3 to 0 eV": 0.67, "0 to 0.3 eV": 0.8, "0 to 1.5 eV": 0.7}, "shares_at_the_fermi_level_percent": {"Sr 4d": 36, "Ca 3d": 28, "Au 5d": 2, "the rest": 33}, "states_at_the_fermi_level_per_eV_per_atom_of_its_element": {"Sr 4d": 1.0, "Ca 3d": 0.77, "Au 5d": 0.046}}, "ground_state": {"method": "r²SCAN", "program": "our DFT code", "energy_above_hull_meV_per_atom": 81, "magnetic_order": "none"}, "notes_on_the_results": {"notes": ["Within 1.5 eV of the Fermi level the density of states, per eV and atom and averaged over about 0.1 eV, is highest (0.83) at +0.10 eV. Within 1.5 eV of the Fermi level it is lowest (0.28) at −1.05 eV."]}, "run_times": {"this_property": ["Our DFT code, r²SCAN single point with density of states, 2 runs (7 atoms, 8×8×8 k-mesh, 15×15×15 k-mesh for the density of states): 20 to 24 s each on 16 vCPUs (AMD EPYC).", "Of these, the runs added for the analysis of the shells (methods run: r²SCAN) used 6.4 vCPU-minutes.", "Of these, the runs added for the analysis of the Fermi level (methods run: r²SCAN) used 5.3 vCPU-minutes.", "A calculation may also rest on runs that weren't added for it."]}}